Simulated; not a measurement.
{"material": "ErSb on 3C-SiC(001)", "family": "contacts to silicon carbide", "design": {"semiconductor": "3C-SiC", "face": "(001)", "contact": "ErSb"}, "name": "ErSb on 3C-SiC(001)", "semiconductor": "3C-SiC", "semiconductor_face": "(001)", "contact": "ErSb", "contact_structure": "rock salt", "contact_space_group": "Fm-3m", "spin": "none, so any magnetic order is left out", "terminating_element": null, "segregated_element": null, "method": "Periodic cells of alternating semiconductor and contact, each with two interfaces and its own orientation of the contact, which takes the strain. The learned potential PET-MAD chose each cell's endings and arrangement. Our DFT code then relaxed all but the semiconductor's middle in r²SCAN (PAW, 480 eV). A barrier joins r²SCAN's Fermi level to the bulk's HSE06 band edges through the electrostatic potential in that middle, with spin–orbit coupling in the valence edge. It and the interface energy are means of the cell's two interfaces. The interface energy is against the bulk semiconductor and the strained contact, whose strain energy is the learned potential's, at the chemical potentials given, which are in the middle of any range that is left free, and against the pure element for any added atoms. That with no reservoir has each cell at the potentials that favour it least, of those that the two crystals allow. A relaxation has settled once its forces are under 0.12 eV/Å and the next step promises under 0.03 eV, or once they are under 0.35 eV/Å and two steps have gained under 0.03 eV.", "check_against_measurements": {"summary": "This method failed its comparison with measurements on such contacts. Against 8 published barriers of cleanly laid or reacted contacts on bare 6H-SiC, it was 0.39 eV off (root mean square), and 0.18 eV too high on average. Seven more, on oxygen-covered 3C-SiC, were 0.71 eV too low. Over all 15, the difference between two contacts was 0.51 eV off, which is worse than the 0.41 eV of predicting none, and had the right sign in only 12 of 23 pairs that differ by 0.2 eV or more. Most compounds, and interface energies, are unchecked. The calculated gaps are 0.11 to 0.14 eV under the measured ones in Hara's thesis (Kyoto University). So these values are this method's, and aren't known to be a real contact's.", "properties": {}}, "known_limit": "Where our DFT code holds a lanthanide's 4f shell in the core, it uses pslibrary's PAW files with an added f projector. That projector was set by agreement with VASP, so a repeat in VASP isn't wholly independent.", "notes": ["with one cell, the barrier is that of the arrangement found, and another search could give a different one", "the 4f electrons of Er are held in the core, as for a trivalent atom", "every interface is clean and at 0 K; the search lets the outer 3 to 4 Å of each crystal mix, which for a reactive metal can take up most or all of the contact, as that may be only 11 Å thick", "the search is short and can miss the lowest arrangement, and the barriers have no image lowering or band bending", "the k-mesh is shifted to leave out the zone's centre, so states at a band's very edge aren't sampled; a negative barrier means that the Fermi level lies in the band, and its size is rough", "VASP supplied the band edges' small steps from the k-mesh to the true extrema, and the spin–orbit shift", "the learned potential was given Y in place of Er"], "electron_barrier_eV": 0.63, "hole_barrier_eV": 1.59, "hse06_band_gap_eV": 2.22, "interface_energy_J_per_m2": 2.06, "interface_energy_with_no_reservoir_J_per_m2": 2.36, "values_are": "means over the cells", "cells_without_a_result": 0, "barrier_standard_error_eV": 0.27, "barrier_standard_error_is": "from the 0.27 eV by which such a contact's cells usually scatter", "chemical_potentials_against_the_elements_eV": {"Si": -0.36, "C": -0.36, "Er": -1.34, "Sb": -1.34}, "cells": [{"contact_face": "(100)", "contact_strains_percent": [0.4, 0.4], "area_angstrom2": 37.9, "formula": "C36Er10Sb10Si40", "electron_barrier_eV": 0.63, "hole_barrier_eV": 1.59, "interface_energy_J_per_m2": 2.06, "k_mesh": [4, 4, 1], "largest_force_eV_per_angstrom": 0.097, "relaxation_settled": true, "thickest_mixed_layer_angstrom": 0.0, "contact_atoms": 20, "contact_atoms_over_3.6_angstrom_from_the_semiconductors": 12, "structure_from_the_learned_potential": {"lattice_angstrom": [[6.157, 0.0, 0.0], [0.0, 6.157, 0.0], [1.155, 0.984, 37.295]], "species": ["Er", "Er", "Sb", "Sb", "Si", "Si", "Si", "Si", "C", "C", "C", "C", "Si", "Si", "Si", "Si", "C", "C", "C", "C", "Si", "Si", "Si", "Si", "C", "C", "C", "C", "Si", "Si", "Si", "Si", "C", "C", "C", "C", "Si", "Si", "Si", "Si", "C", "C", "C", "C", "Si", "Si", "Si", "Si", "C", "C", "C", "C", "Si", "Si", "Si", "Si", "C", "C", "C", "C", "Si", "Si", "Si", "Si", "C", "C", "C", "C", "Si", "Si", "Si", "Si", "C", "C", "C", "C", "Si", "Si", "Si", "Si", "Sb", "Sb", "Er", "Er", "Er", "Er", "Sb", "Sb", "Er", "Er", "Sb", "Sb", "Er", "Er", "Sb", "Sb"], "cartesian_positions_angstrom": [[5.191, 4.639, -13.134], [2.113, 1.56, -13.134], [5.2, 1.563, -12.771], [2.121, 4.641, -12.77], [4.895, 4.622, -10.332], [1.817, 1.544, -10.332], [1.169, 4.623, -10.29], [4.248, 1.544, -10.29], [4.619, 0.014, -9.266], [4.619, 3.074, -9.265], [1.54, 6.153, -9.264], [1.54, 3.093, -9.264], [6.153, 3.061, -8.172], [3.076, 6.14, -8.173], [3.075, 3.103, -8.172], [6.153, 0.025, -8.172], [3.075, 1.542, -7.098], [6.154, 4.621, -7.097], [0.003, 1.543, -7.071], [3.08, 4.622, -7.073], [4.614, 1.541, -5.991], [1.536, 4.62, -5.99], [4.621, 4.62, -5.988], [1.544, 1.541, -5.987], [1.539, 0.0, -4.902], [1.539, 3.081, -4.902], [4.618, 0.002, -4.903], [4.618, 3.079, -4.902], [3.079, 3.079, -3.81], [3.079, 0.0, -3.81], [6.157, 3.079, -3.81], [6.157, 0.0, -3.81], [3.079, 4.618, -2.721], [3.079, 1.539, -2.721], [6.157, 4.618, -2.721], [6.157, 1.539, -2.721], [4.618, 1.539, -1.633], [4.618, 4.618, -1.633], [1.539, 1.539, -1.633], [1.539, 4.618, -1.633], [4.618, 3.079, -0.544], [4.618, 0.0, -0.544], [1.539, 3.079, -0.544], [1.539, 0.0, -0.544], [0.0, 0.0, 0.544], [0.0, 3.079, 0.544], [3.079, 0.0, 0.544], [3.079, 3.079, 0.544], [0.0, 1.539, 1.633], [0.0, 4.618, 1.633], [3.079, 1.539, 1.633], [3.079, 4.618, 1.633], [1.539, 4.618, 2.721], [1.539, 1.539, 2.721], [4.618, 4.618, 2.721], [4.618, 1.539, 2.721], [1.539, 0.0, 3.81], [1.539, 3.079, 3.81], [4.618, 0.0, 3.81], [4.618, 3.079, 3.81], [3.079, 3.072, 4.895], [3.079, 0.0, 4.896], [6.158, 3.08, 4.897], [6.157, -0.007, 4.894], [0.0, 1.534, 5.98], [3.079, 4.614, 5.981], [6.158, 4.617, 6.004], [3.079, 1.538, 6.005], [1.56, 4.616, 7.079], [1.52, 1.537, 7.078], [4.598, 4.615, 7.078], [4.639, 1.537, 7.079], [1.535, 3.073, 8.175], [4.614, -0.005, 8.175], [1.543, 6.152, 8.176], [4.621, 3.074, 8.176], [3.079, 0.343, 9.2], [6.157, 3.42, 9.199], [6.156, 5.867, 9.239], [3.077, 2.788, 9.24], [3.088, 5.419, 11.611], [0.009, 2.34, 11.611], [0.011, 5.428, 12.019], [3.09, 2.349, 12.02], [0.005, 2.561, 14.945], [3.084, 5.64, 14.945], [0.004, 5.648, 15.024], [3.082, 2.569, 15.025], [3.082, 2.544, 18.085], [0.003, 5.623, 18.084], [3.08, 5.627, 18.079], [0.002, 2.548, 18.079], [-0.007, 2.543, 21.205], [3.072, 5.622, 21.205], [-0.011, 5.624, 21.146], [3.067, 2.545, 21.146]]}, "structure_relaxed_in_r2scan": {"lattice_angstrom": [[6.157, 0.0, 0.0], [0.0, 6.157, 0.0], [1.138, 1.039, 37.088]], "species": ["Er", "Er", "Sb", "Sb", "Si", "Si", "Si", "Si", "C", "C", "C", "C", "Si", "Si", "Si", "Si", "C", "C", "C", "C", "Si", "Si", "Si", "Si", "C", "C", "C", "C", "Si", "Si", "Si", "Si", "C", "C", "C", "C", "Si", "Si", "Si", "Si", "C", "C", "C", "C", "Si", "Si", "Si", "Si", "C", "C", "C", "C", "Si", "Si", "Si", "Si", "C", "C", "C", "C", "Si", "Si", "Si", "Si", "C", "C", "C", "C", "Si", "Si", "Si", "Si", "C", "C", "C", "C", "Si", "Si", "Si", "Si", "Sb", "Sb", "Er", "Er", "Er", "Er", "Sb", "Sb", "Er", "Er", "Sb", "Sb", "Er", "Er", "Sb", "Sb"], "cartesian_positions_angstrom": [[5.288, 4.632, -13.035], [2.21, 1.553, -13.035], [5.285, 1.553, -12.764], [2.206, 4.632, -12.764], [4.838, 4.62, -10.336], [1.759, 1.541, -10.336], [1.164, 4.62, -10.304], [4.242, 1.542, -10.304], [4.609, 0.01, -9.274], [4.608, 3.072, -9.273], [1.53, 6.151, -9.273], [1.53, 3.089, -9.274], [6.144, 3.057, -8.181], [3.066, 6.135, -8.181], [3.065, 3.104, -8.181], [6.144, 0.025, -8.181], [3.069, 1.541, -7.102], [6.147, 4.619, -7.102], [0.0, 1.541, -7.074], [3.079, 4.619, -7.073], [4.609, 1.54, -5.996], [1.531, 4.619, -5.996], [4.619, 4.619, -5.991], [1.54, 1.54, -5.991], [1.538, -0.0, -4.902], [1.538, 3.08, -4.902], [4.617, 0.002, -4.903], [4.617, 3.078, -4.903], [3.079, 3.079, -3.81], [3.079, 0.0, -3.81], [6.157, 3.079, -3.81], [6.157, 0.0, -3.81], [3.079, 4.618, -2.721], [3.079, 1.539, -2.721], [6.157, 4.618, -2.721], [6.157, 1.539, -2.721], [4.618, 1.539, -1.633], [4.618, 4.618, -1.633], [1.539, 1.539, -1.633], [1.539, 4.618, -1.633], [4.618, 3.079, -0.544], [4.618, 0.0, -0.544], [1.539, 3.079, -0.544], [1.539, 0.0, -0.544], [0.0, 0.0, 0.544], [0.0, 3.079, 0.544], [3.079, 0.0, 0.544], [3.079, 3.079, 0.544], [0.0, 1.539, 1.633], [0.0, 4.618, 1.633], [3.079, 1.539, 1.633], [3.079, 4.618, 1.633], [1.539, 4.618, 2.721], [1.539, 1.539, 2.721], [4.618, 4.618, 2.721], [4.618, 1.539, 2.721], [1.539, 0.0, 3.81], [1.539, 3.079, 3.81], [4.618, 0.0, 3.81], [4.618, 3.079, 3.81], [3.078, 3.074, 4.901], [3.078, 0.004, 4.905], [6.157, 3.083, 4.905], [6.157, -0.005, 4.901], [-0.0, 1.534, 5.985], [3.078, 4.613, 5.986], [6.157, 4.622, 6.014], [3.078, 1.544, 6.012], [1.562, 4.624, 7.094], [1.516, 1.545, 7.093], [4.594, 4.624, 7.094], [4.64, 1.545, 7.093], [1.532, 3.08, 8.188], [4.611, 0.002, 8.188], [1.544, 6.159, 8.188], [4.624, 3.08, 8.188], [3.078, 0.361, 9.218], [6.156, 3.44, 9.219], [6.156, 5.926, 9.252], [3.078, 2.847, 9.251], [3.08, 5.444, 11.669], [0.002, 2.366, 11.669], [0.002, 5.438, 11.949], [3.081, 2.36, 11.949], [-0.003, 2.59, 14.89], [3.075, 5.668, 14.89], [-0.004, 5.678, 14.953], [3.075, 2.599, 14.952], [3.08, 2.597, 18.008], [0.002, 5.675, 18.009], [3.078, 5.677, 18.006], [-0.0, 2.598, 18.006], [0.025, 2.591, 21.126], [3.103, 5.67, 21.126], [0.015, 5.67, 21.057], [3.094, 2.592, 21.057]]}}], "notes_on_the_results": {"notes": ["the search could add or remove atoms at the chemical potentials given, as if from a reservoir, and the interface energy includes what that gained; had the two crystals been their only source, with pure elements left over, the same cells would give 2.36 J/m², or less if those elements reacted in turn"]}, "run_times": ["structure search with the learned potential PET-MAD (96 atoms): 586 s on 16 vCPUs (AMD EPYC).", "r²SCAN relaxation in our DFT code (96 atoms): 140 s on 16 vCPUs (Intel Xeon).", "r²SCAN single point in our DFT code (96 atoms): 150 s on 16 vCPUs (Intel Xeon)."]}